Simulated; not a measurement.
{"formula": "CsGdPo2", "space_group": "R-3m", "property": "Bader charges", "method": {"name": "r²SCAN+rVV10, with Bader's analysis of the density", "program": "our DFT code", "known_error": "In our tests on over 100 crystals, our DFT code's and VASP's mean charges of an element differed by 0.01 e in the median, and by about 0.3 e at most, in perchlorates, where our DFT code's match a calculation with all the electrons."}, "notes": ["A Bader charge is not an oxidation state: in a salt it's usually smaller, and in an alloy it also counts how the atoms share the space.", "Our own script averages the atoms' charges, and gives any maximum of the density on a bond between two like atoms of a non-metal or metalloid to those atoms.", "The values leave out spin–orbit coupling.", "The remaining notes are on the crystal's structure and ground state.", "Nearly all the compounds of Po from which the hull is built are copies of like elements' compounds, so a missing competing phase is likelier than usual.", "Without spin–orbit coupling, the gap in r²SCAN+rVV10 of a compound of Pb, Bi or Po can be far wider than the real one, as it is in PbTe and Bi₂Te₃.", "With spin–orbit coupling a gap in r²SCAN+rVV10 is usually too narrow, so it needn't be nearer the real one than the gap without.", "r²SCAN+rVV10 can choose the wrong magnetic order, or give one to a crystal that really has none."], "values": {"mean_charges_e": {"Cs": 0.73, "Gd": 1.71, "Po": -1.22}, "mean_basin_volumes_Å3": {"Cs": 41.0, "Gd": 20.1, "Po": 53.5}}, "structure": {"cell": {"a": 4.637, "c": 27.101}, "sites": [["Cs", "3a", 0, 0, 0], ["Gd", "3b", 0, 0, 0.5], ["Po", "6c", 0, 0, 0.2318]], "relaxed_in": "r²SCAN+rVV10", "starting_structure": "a guess, made by putting other elements into another crystal's structure, with its cell estimated from like compounds, by learned potentials and a fit to DFT's volumes"}, "ground_state": {"method": "r²SCAN+rVV10", "program": "our DFT code", "energy_above_hull_meV_per_atom": 0, "magnetic_order": "antiferromagnetic"}, "run_times": {"this_property": ["Our DFT code, r²SCAN+rVV10 single point with Bader charges (8 atoms, 128 k-points, spin-polarised): 17 s on 16 vCPUs (AMD EPYC)."]}}